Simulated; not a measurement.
{"formula": "Co5IrGa6", "space_group": "Cmmm", "property": "magnetic ground state among collinear orders", "method": {"name": "r²SCAN", "program": "dft", "known_error": "On metals of V to Ni other than oxides and halides in our tests, it told rightly whether a magnet has a net moment or is an antiferromagnet in 82 of 96, made strong magnets' net moments 14% too large on average, and gave moments to 13 of 22 that have no magnetic order. Its competing phases and elements may have used any of our builds. Put on one zero, their energies agreed within 0.13 meV per atom in nine of ten, but about one magnetic run in fifty ended in another state."}, "notes": ["The moments are spins alone, and a site's is that within a sphere whose radius is about 0.4 of its atom's shortest bond.", "A label such as Co1 counts that element's sites, in the structure's order.", "The values with spin–orbit coupling rest on a further run, with no atom moved and the spins started along c. All the others leave it out.", "The polarisation is averaged over about 0.1 eV.", "Moments that are too large can reverse the polarisation's sign, as they do in iron.", "r²SCAN puts the magnetic metals Cr, Fe and Co too low in energy beside many of their compounds, so one that has been made can seem unstable, most of all where that element is among its competing phases.", "In our tests r²SCAN made most magnetic metals' net moments too large, a few by over half. A weak moment can be several times too large, and even a large one may not be real."], "caution": "Some of these results are doubtful; see the notes after them.", "values": {"magnetic_order": "ferrimagnetic", "kind_of_order_is_decided_in_this_method": true, "net_moment_μB_per_formula_unit": 0.25, "magnetisation_T": 0.02, "site_moments_μB": {"Co1": 0.93, "Co2": 0.61, "Co3": -0.91, "Ir": -0.04}, "spin_polarisation_at_fermi_level_percent": 2, "with_spin_orbit": {"sizes_of_spin_moments_μB": {"Co": {"from": 0.61, "to": 0.94}}, "net_spin_moment_μB_per_formula_unit": 0.22}, "without_it_on_the_same_k_points": {"sizes_of_spin_moments_μB": {"Co": {"from": 0.61, "to": 0.95}}, "net_spin_moment_μB_per_formula_unit": 0.21}, "list_of_orders": [{"order": "the ground state's order (spins opposed in all of the Co2–Co3 pairs at 2.87 Å and none of the Co1–Co2 pairs at 2.89 Å)", "energy_meV_per_magnetic_atom": -35}, {"order": "spins opposed in none of the Co2–Co3 pairs at 2.87 Å and half of the Co1–Co2 pairs at 2.89 Å", "energy_meV_per_magnetic_atom": -23}, {"order": "spins opposed in all of the Co2–Co3 pairs at 2.87 Å and half of the Co1–Co2 pairs at 2.89 Å", "energy_meV_per_magnetic_atom": -16.7}, {"order": "parallel spins (0.2 to 0.7 μB on Co)", "energy_meV_per_magnetic_atom": 0}]}, "structure": {"cell": {"a": 4.119, "b": 12.353, "c": 5.71}, "sites": [["Co", "2a", 0, 0, 0], ["Co", "4i", 0, 0.3327, 0], ["Co", "4j", 0, 0.334, 0.5], ["Ir", "2d", 0, 0, 0.5], ["Ga", "4l", 0, 0.5, 0.2381], ["Ga", "8n", 0, 0.1705, 0.2455]], "relaxed_in": "r²SCAN", "starting_structure": "a calculated one from the Alexandria database"}, "ground_state": {"method": "r²SCAN", "program": "dft", "energy_above_hull_meV_per_atom": 24}, "notes_on_the_results": {"notes": ["By their coarse meshes of k-points, the list's energies can be several meV off.", "Spins are opposed in all of the Co2–Co3 pairs at 2.85 Å and in none of the Co2–Co2 pairs at 2.90 Å.", "This is the lowest state found from 28 collinear starts. The list's distances and energies, per Co, are from rougher runs with fewer k-points, on the structure relaxed from parallel spins. With the two compared states relaxed and with the full k-points, this state lies 35 meV per Co below parallel spins. The list leaves out further states, from −10.5 up."]}}